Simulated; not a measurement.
{"formula": "ScAl7N8", "space_group": "Cm", "property": "a dopant's or impurity's charge states, levels and formation energy", "of": {"defect": "Co on Al's site", "site": ["Al", "2a", 0.5068, 0, 0.0055]}, "series": ["Guests on Al's site in ScAl7N8 (Cm)", "Co on Al's site in different crystals"], "results": {"r²SCAN": {"method": {"name": "r²SCAN supercell at one k-point, searched from several starting structures in PBEsol, corrected for its size, and set against HSE06's band edges, with the energies of the states that are stable or nearly so from a larger supercell of 128 atoms", "program": "VASP 6.6.1 for the supercells and the alignment of the band edges, and our DFT code for the host's permittivities, gap in HSE06 and competing phases, with our own scripts for the search, the relaxations and the size correction", "known_error": "As it's run here, against 45 measured levels of 3d metals on a site (19 in Si or Ge), this method was 0.21 eV off on average, or 17% of the gap (101% at worst), and mostly too high, where guessing mid-gap is 24% off. Any that it didn't find in the gap (8) count as at its edge. That missed our pass mark, since it often mistook the change from one guest to another. As it's run here, 30 levels of 3d metals were 0.19 eV from measured ones on average, or 22% of their mean depth, and mostly too high. Any that it didn't find in the gap (1) count as at its edge. The tests of the method as it's run here weren't blind: the calculation, and our rules for which values count, were refined after results on those cases had been seen, though nothing was fitted to them. With earlier builds and no larger supercell, a blind test passed our mark on 28 levels of Ti to Cu, nearly all in tetrahedral semiconductors, whose depths were 0.18 eV from measured ones on average (21% of the mean depth), though both in gaps of over 3.5 eV were 0.8 eV too high. Formation energies were checked only for 8 interstitial 3d metals in Si, and were 0.43 eV (16%) from measured ones on average, and mostly too low.", "formation_energies": "They are VASP's, all lowered by 0.07 eV, which is our DFT code's difference from it on single points at a charge of −1, each with its own elements. That is because VASP's PAW files here are lighter."}, "values": {"host_band_gap_in_HSE06_eV": 5.35, "stable_charges": [2, 1, 0, -1, -2], "transition_levels": [{"charges": "+2/+1", "above_valence_band_eV": 0.54, "below_conduction_band_eV": 4.81}, {"charges": "+1/0", "below_conduction_band_eV": 4.14}, {"charges": "0/-1", "above_valence_band_eV": 2.49, "below_conduction_band_eV": 2.85}, {"charges": "-1/-2", "above_valence_band_eV": 4.8, "below_conduction_band_eV": 0.55}], "formation_energy_with_fermi_level_at_valence_band_top_eV": {"+4": 1.3, "+3": 0.56, "+2": 0.42, "+1": 0.96, "0": 2.16, "-1": 4.66, "-2": 9.45, "-3": 15.36}, "formation_energy_with_fermi_level_in_mid_gap_eV": 1.98, "growth_for_these_energies": {"favours_the_defect": "most", "chemical_potentials_from_elements_at_0_K_eV": {"Co": 0.0, "Al": -2.23}, "in_equilibrium_with": ["the phases into which the crystal would decompose, in its place", "elemental Co", "N₂ gas at 1000 K and 1 bar", "solid AlN from the Materials Project"]}, "unpaired_electrons": {"+2": null, "+1": 5, "0": 4, "-1": 3, "-2": 2}, "capture_of_a_carrier": {"charge_before": 0, "captures": "electron", "zero_phonon_line_eV": 2.85, "relaxation_energy_eV": 0.56, "mean_phonon_energy_meV": 83, "huang_rhys_factor": 6.7, "classical_barrier_to_nonradiative_capture_eV": 2.36, "emission_peak_if_radiative_eV": 2.3, "emission_width_at_300_K_eV": 0.53}}, "bader_charges": {"method": "Bader's partition of r²SCAN's density in our DFT code, on VASP's structures and spins, in units of e. They are usually much smaller than formal charges.", "by_the_cell's_charge": {"+2": {"guest": 1.31, "atom_that_it_replaces": 2.5, "nearest_neighbours": [{"element": "N", "count": 4, "mean_charge": -1.81, "in_the_perfect_crystal": -2.42}]}, "+1": {"guest": 1.44, "atom_that_it_replaces": 2.5, "nearest_neighbours": [{"element": "N", "count": 4, "mean_charge": -2.01, "in_the_perfect_crystal": -2.42}]}, "0": {"guest": 1.32, "atom_that_it_replaces": 2.5, "nearest_neighbours": [{"element": "N", "count": 4, "mean_charge": -2.13, "in_the_perfect_crystal": -2.42}]}, "−1": {"guest": 1.07, "atom_that_it_replaces": 2.5, "nearest_neighbours": [{"element": "N", "count": 4, "mean_charge": -2.23, "in_the_perfect_crystal": -2.42}]}, "−2": {"guest": 0.63, "atom_that_it_replaces": 2.5, "nearest_neighbours": [{"element": "N", "count": 4, "mean_charge": -2.27, "in_the_perfect_crystal": -2.42}]}}}, "second_code": {"method": "Our DFT code repeated the stable states in r²SCAN as single points on VASP's structures and spins, with its own PAW files and its own energies of the elements. It then searched each for a lower electronic state, with the spin free and the atoms held. The structures, the band edges, any change in a larger supercell and any hydrogen-like estimate are taken from the first calculation, so those aren't checked.", "levels_above_valence_band": {"(+2/+1)": {"VASP_eV": 0.54, "dft_eV": 0.55, "difference_as_percent_of_the_gap": 0.1}, "(+1/0)": {"dft_eV": 1.22, "difference_as_percent_of_the_gap": 0.3}, "(0/−1)": {"VASP_eV": 2.49, "dft_eV": 2.5, "difference_as_percent_of_the_gap": 0.2}, "(−1/−2)": {"VASP_eV": 4.8, "dft_eV": 4.81, "difference_as_percent_of_the_gap": 0.2}}, "formation_energy_from_the_elements_in_mid_gap": {"VASP_eV": 4.28, "dft_eV": 4.21, "difference_as_percent": -1.7}, "search_by_charge": {"+2": "It found no state more than 0.05 eV lower.", "+1": "It found no state more than 0.05 eV lower.", "0": "It found no state more than 0.05 eV lower.", "−1": "It found no state more than 0.05 eV lower.", "−2": "It found no state more than 0.05 eV lower."}}}, "HSE06": {"method": {"name": "HSE06 supercell at one k-point, with the atoms relaxed from where r²SCAN left them after a search in PBEsol, and also from where the other hybrid did, and corrected for its size, with r²SCAN's changes of energy in a larger supercell of 128 atoms", "program": "Our DFT code, after the semilocal runs in VASP 6.6.1, with our own scripts for the search, the relaxations and the size correction", "known_error": "As it's run here, against 45 measured levels of 3d metals on a site (19 in Si or Ge), this method was 0.18 eV off on average, or 16% of the gap (101% at worst), where guessing mid-gap is 24% off. Any that it didn't find in the gap (7) count as at its edge. That missed our pass mark, since it often mistook the change from one guest to another. As it's run here, 30 levels of 3d metals were 0.18 eV from measured ones on average, or 21% of their mean depth. Any that it didn't find in the gap (5) count as at its edge. The tests of the method as it's run here weren't blind: the calculation, and our rules for which values count, were refined after results on those cases had been seen, though nothing was fitted to them."}, "values": {"host_band_gap_eV": 5.35, "stable_charges": [1, 0, -1, -2], "transition_levels": [{"charges": "+1/0", "above_valence_band_eV": 0.6, "below_conduction_band_eV": 4.75}, {"charges": "0/-1", "above_valence_band_eV": 2.08, "below_conduction_band_eV": 3.27}, {"charges": "-1/-2", "above_valence_band_eV": 5.02, "below_conduction_band_eV": 0.32}], "capture_of_a_carrier": {"charge_before": 0, "captures": "electron", "zero_phonon_line_eV": 3.27, "relaxation_energy_eV": 0.67, "mean_phonon_energy_meV": 85, "huang_rhys_factor": 7.9, "classical_barrier_to_nonradiative_capture_eV": 2.53, "emission_peak_if_radiative_eV": 2.6, "emission_width_at_300_K_eV": 0.58}}}, "DD-RSH-CAM": {"method": {"name": "DD-RSH-CAM supercell at one k-point, with the atoms relaxed from where r²SCAN left them after a search in PBEsol, and also from where the other hybrid did, and corrected for its size, with r²SCAN's changes of energy in a larger supercell of 128 atoms", "program": "Our DFT code, after the semilocal runs in VASP 6.6.1, with our own scripts for the search, the relaxations and the size correction", "known_error": "As it's run here, against 42 measured levels of 3d metals on a site (19 in Si or Ge), this method was 0.23 eV off on average, or 19% of the gap (89% at worst), where guessing mid-gap is 24% off. Any that it didn't find in the gap (7) count as at its edge. That missed our pass mark, since it often mistook the change from one guest to another. It gave no value for 3 more. As it's run here, 27 levels of 3d metals were 0.44 eV from measured ones on average, or 51% of their mean depth. We count that as a miss. Any that it didn't find in the gap (7) count as at its edge. It gave no value for 3 more, which may be the harder ones. The tests of the method as it's run here weren't blind: the calculation, and our rules for which values count, were refined after results on those cases had been seen, though nothing was fitted to them."}, "values": {"host_band_gap_eV": 6.0, "stable_charges": [4, 1, 0, -1], "transition_levels": [{"charges": "+4/+1", "above_valence_band_eV": 0.31, "below_conduction_band_eV": 5.7}, {"charges": "+1/0", "above_valence_band_eV": 0.83, "below_conduction_band_eV": 5.18}, {"charges": "0/-1", "above_valence_band_eV": 2.38, "below_conduction_band_eV": 3.62}], "capture_of_a_carrier": {"charge_before": 0, "captures": "electron", "zero_phonon_line_eV": 3.62, "relaxation_energy_eV": 0.79, "mean_phonon_energy_meV": 85, "huang_rhys_factor": 9.4, "classical_barrier_to_nonradiative_capture_eV": 2.51, "emission_peak_if_radiative_eV": 2.83, "emission_width_at_300_K_eV": 0.63}}}}, "formation_energy_from_the_elements_in_mid_gap": {"about": "The guest comes from its element at 0 K, and any atom that it replaces returns to its own, so no compound limits their chemical potentials. The Fermi level is in the middle of HSE06's gap, and each method has its own lowest charge there. The elements have r²SCAN's structures and magnetic orders in each method, but for weak moments and moves worth under 0.05 eV, and any change that r²SCAN found in a larger supercell is added in each. Unless it's noted otherwise, the r²SCAN and rev-vdW-DF2 values are VASP's, shifted by our DFT code's difference from it on single points in r²SCAN. The HSE06 value comes from the same code and supercells as its levels, with no dispersion forces. The rev-vdW-DF2 value comes from single points in VASP on r²SCAN's structures and spins, at each charge within 0.5 eV of the lowest in r²SCAN. HSE06's and rev-vdW-DF2's formation energies haven't been checked against measurements. HSE06's value rests on elemental Co, and a hybrid is poorly suited to a magnetic metal.", "r²SCAN": {"program": "VASP, shifted towards our DFT code", "charge": -1, "energy_eV": 4.21}, "HSE06": {"program": "our DFT code", "charge": -1, "energy_eV": 3.15, "by_charge_with_fermi_level_at_valence_band_top_eV": {"+1": 3.15, "0": 3.75, "−1": 5.82, "−2": 10.84}}, "rev-vdW-DF2": {"program": "VASP, shifted towards our DFT code", "charge": -1, "energy_eV": 4.73}, "agreement": {"on_the_sign": "they agree", "spread_eV": 1.58, "spread_as_percent_of_the_mean_size": 39}}, "explaining_quantities": {"about": "These are for the first supercell, and the charges that came out stable, except those whose energy is only an estimate. Each functional relaxes from the last one's structure, and stops once it's predicted to gain under 8 meV more (16 in r²SCAN, after its first step), so distances may be a few hundredths of an Å off its own minimum, or still the last one's. One k-point can split bonds that should be equal, by as much as 6% for a soft centre in a narrow gap, and so a splitting of that size doesn't show a real distortion. A guest's move off its site may be false too. Orbitals are Kohn–Sham ones at the supercell's one k-point, which misses the band edges, and count from that functional's own valence-band top with no correction for the cell's charge, so they aren't transition levels. The nearest atoms needn't all be bonded.", "host_band_edges_on_r²SCAN's_structure_with_the_mean_potentials_aligned": {"r²SCAN": {"valence_band_top_eV": 0.0, "conduction_band_bottom_eV": 4.67}, "HSE06": {"valence_band_top_eV": -0.62, "conduction_band_bottom_eV": 4.72}}, "host_static_permittivity_in_r²SCAN_principal_values": [8.4, 8.5, 10.1], "r²SCAN": {"moments_and_shares": "within VASP's atomic spheres", "nearest_atoms_of_the_replaced_atom_Å": {"N": [1.87, 1.87, 1.93, 1.95]}, "by_charge": {"+2": {"is_settled": false, "no_atom_moved_in_this_functional": true, "nearest_atoms_Å": {"N": [1.76, 1.76, 1.86, 1.87]}, "guest_off_its_site_Å": 0.02, "largest_move_of_a_host_atom_Å": 0.13, "the_cell's_moment_μB": 0, "highest_filled_orbital": {"eV": 0.07, "percent_on_the_guest": 35}, "lowest_empty_orbital": {"eV": 0.99, "percent_on_the_guest": 57}}, "+1": {"nearest_atoms_Å": {"N": [1.87, 1.87, 1.95, 1.96]}, "guest_off_its_site_Å": 0.03, "largest_move_of_a_host_atom_Å": 0.05, "the_cell's_moment_μB": 5, "moment_on_the_guest_μB": 2.99, "highest_filled_orbital": {"eV": 0.1, "percent_on_the_guest": 18}, "lowest_empty_orbital": {"eV": 0.94, "percent_on_the_guest": 80}}, "0": {"nearest_atoms_Å": {"N": [1.92, 1.92, 1.99, 2.03]}, "guest_off_its_site_Å": 0.02, "largest_move_of_a_host_atom_Å": 0.08, "the_cell's_moment_μB": 4, "moment_on_the_guest_μB": 2.81, "highest_filled_orbital": {"eV": 0.75, "percent_on_the_guest": 77}, "lowest_empty_orbital": {"eV": 1.71, "percent_on_the_guest": 80}}, "-1": {"nearest_atoms_Å": {"N": [2.0, 2.0, 2.06, 2.1]}, "guest_off_its_site_Å": 0.06, "largest_move_of_a_host_atom_Å": 0.2, "the_cell's_moment_μB": 3, "moment_on_the_guest_μB": 2.48, "highest_filled_orbital": {"eV": 1.78, "percent_on_the_guest": 83}, "lowest_empty_orbital": {"eV": 3.73, "percent_on_the_guest": 78}}, "-2": {"nearest_atoms_Å": {"N": [2.0, 2.08, 2.16, 2.25]}, "guest_off_its_site_Å": 0.22, "largest_move_of_a_host_atom_Å": 0.33, "the_cell's_moment_μB": 2, "moment_on_the_guest_μB": 1.92, "highest_filled_orbital": {"eV": 3.15, "percent_on_the_guest": 84}, "lowest_empty_orbital": {"eV": 4.82, "percent_on_the_guest": 74}}}}, "HSE06": {"moments_and_shares": "Hirshfeld's and Voronoi's, in our DFT code", "nearest_atoms_of_the_replaced_atom_Å": {"N": [1.88, 1.88, 1.93, 1.96]}, "by_charge": {"+1": {"nearest_atoms_Å": {"N": [1.86, 1.86, 1.94, 1.95]}, "guest_off_its_site_Å": 0.02, "largest_move_of_a_host_atom_Å": 0.04, "the_cell's_moment_μB": 5, "moment_on_the_guest_μB": 3.15, "highest_filled_orbital": {"eV": -0.06, "percent_on_the_guest": 4}, "lowest_empty_orbital": {"eV": 2.39, "percent_on_the_guest": 68}}, "0": {"nearest_atoms_Å": {"N": [1.91, 1.91, 1.98, 2.03]}, "guest_off_its_site_Å": 0.01, "largest_move_of_a_host_atom_Å": 0.07, "the_cell's_moment_μB": 4, "moment_on_the_guest_μB": 2.98, "highest_filled_orbital": {"eV": 0.2, "percent_on_the_guest": 9}, "lowest_empty_orbital": {"eV": 3.2, "percent_on_the_guest": 76}}, "-1": {"nearest_atoms_Å": {"N": [2.01, 2.01, 2.06, 2.12]}, "guest_off_its_site_Å": 0.05, "largest_move_of_a_host_atom_Å": 0.2, "the_cell's_moment_μB": 3, "moment_on_the_guest_μB": 2.59, "highest_filled_orbital": {"eV": 0.87, "percent_on_the_guest": 56}, "lowest_empty_orbital": {"eV": 5.15, "percent_on_the_guest": 56}}, "-2": {"nearest_atoms_Å": {"N": [2.01, 2.09, 2.18, 2.26]}, "guest_off_its_site_Å": 0.21, "largest_move_of_a_host_atom_Å": 0.34, "the_cell's_moment_μB": 2, "moment_on_the_guest_μB": 1.94, "highest_filled_orbital": {"eV": 3.14, "percent_on_the_guest": 68}, "lowest_empty_orbital": {"eV": 6.11, "percent_on_the_guest": 25}}}}, "DD-RSH-CAM": {"moments_and_shares": "Hirshfeld's and Voronoi's, in our DFT code", "nearest_atoms_of_the_replaced_atom_Å": {"N": [1.87, 1.87, 1.94, 1.96]}, "by_charge": {"+4": {"nearest_atoms_Å": {"N": [1.82, 1.85, 1.91, 2.09]}, "guest_off_its_site_Å": 0.81, "largest_move_of_a_host_atom_Å": 1.86, "the_cell's_moment_μB": 2, "moment_on_the_guest_μB": 3.08, "highest_filled_orbital": {"eV": 0.01, "percent_on_the_guest": 2}, "lowest_empty_orbital": {"eV": 3.63, "percent_on_the_guest": 5}}, "+1": {"nearest_atoms_Å": {"N": [1.89, 1.89, 1.89, 2.32]}, "guest_off_its_site_Å": 0.51, "largest_move_of_a_host_atom_Å": 0.21, "the_cell's_moment_μB": 3, "moment_on_the_guest_μB": 3.23, "highest_filled_orbital": {"eV": -0.13, "percent_on_the_guest": 1}, "lowest_empty_orbital": {"eV": 2.83, "percent_on_the_guest": 4}}, "0": {"nearest_atoms_Å": {"N": [1.92, 1.92, 1.98, 2.04]}, "guest_off_its_site_Å": 0.02, "largest_move_of_a_host_atom_Å": 0.06, "the_cell's_moment_μB": 4, "moment_on_the_guest_μB": 3.29, "highest_filled_orbital": {"eV": 0.05, "percent_on_the_guest": 3}, "lowest_empty_orbital": {"eV": 4.93, "percent_on_the_guest": 58}}, "-1": {"nearest_atoms_Å": {"N": [2.03, 2.03, 2.09, 2.14]}, "guest_off_its_site_Å": 0.04, "largest_move_of_a_host_atom_Å": 0.22, "the_cell's_moment_μB": 3, "moment_on_the_guest_μB": 2.76, "highest_filled_orbital": {"eV": 0.42, "percent_on_the_guest": 10}, "lowest_empty_orbital": {"eV": 6.88, "percent_on_the_guest": 30}}}}}, "structure": {"host": {"relaxed_in": "r²SCAN", "relaxed_by": "our DFT code", "cell": {"a": 10.037, "b": 6.322, "c": 7.426, "beta": 132.42}, "sites": [["Sc", "2a", 0, 0, 0], ["Al", "2a", 0.0914, 0, 0.6677], ["Al", "2a", 0.5068, 0, 0.0055], ["Al", "2a", 0.5827, 0, 0.6645], ["Al", "4b", 0.2545, 0.253, 0.5017], ["Al", "4b", 0.3413, 0.2476, 0.1728], ["N", "2a", 0.2063, 0, 1.0004], ["N", "2a", 0.2828, 0, 0.6684], ["N", "2a", 0.7005, 0, 0.0034], ["N", "2a", 0.7621, 0, 0.6476], ["N", "4b", 0.0329, 0.2643, 0.1804], ["N", "4b", 0.4455, 0.2523, 0.5034]], "starting_structure": "an ordered model of a disordered alloy, made by putting other elements into a structure from the Materials Project or the Crystallography Open Database and relaxing it with the learned potential PET-OMat"}, "defect_in_r²SCAN": {"supercell_vectors_Å": [[-5.012, 6.322, 5.48], [5.012, 6.322, -5.48], [-5.026, 6.322, -5.484]], "the_16_nearest_atoms_from_the_guest_by_charge_Å": {"+2, not settled": [["N", -0.58, -1.36, 0.95], ["N", -0.57, 1.37, 0.95], ["N", -0.51, 0.0, -1.79], ["N", 1.87, 0.0, 0.0], ["N", -2.99, 0.0, -0.03], ["Al", -2.49, 0.0, -1.84], ["Al", -2.54, 1.55, 0.91], ["Al", -2.54, -1.54, 0.92], ["Al", 2.46, 0.0, -1.91], ["Al", 2.52, -1.63, 0.94], ["Al", 2.52, 1.63, 0.94], ["Sc", -0.03, -3.15, -0.02], ["Sc", -0.03, 3.15, -0.02], ["Al", 0.06, -1.54, 2.78], ["Al", 0.06, 1.54, 2.78], ["Al", 0.04, 1.65, -2.75]], "+1": [["N", -0.65, 1.45, 0.99], ["N", -0.65, -1.45, 0.99], ["N", -0.59, 0.0, -1.86], ["N", 1.96, 0.0, 0.01], ["N", -3.02, 0.0, -0.02], ["Al", 2.45, 0.0, -1.89], ["Al", -2.52, 0.0, -1.84], ["Al", 2.51, 1.62, 0.95], ["Al", 2.51, -1.62, 0.95], ["Al", -2.57, -1.56, 0.93], ["Al", -2.57, 1.56, 0.93], ["Sc", -0.07, 3.15, -0.02], ["Sc", -0.07, -3.15, -0.02], ["Al", -0.01, 1.56, 2.77], ["Al", -0.01, -1.56, 2.77], ["Al", -0.02, -1.62, -2.76]], "0": [["N", -0.65, -1.48, 1.02], ["N", -0.65, 1.48, 1.02], ["N", -0.57, 0.0, -1.91], ["N", 2.03, 0.0, -0.01], ["N", -3.02, 0.0, -0.02], ["Al", -2.48, 0.0, -1.84], ["Al", 2.47, 0.0, -1.87], ["Al", -2.54, -1.56, 0.94], ["Al", -2.54, 1.56, 0.94], ["Al", 2.52, -1.6, 0.93], ["Al", 2.52, 1.6, 0.93], ["Sc", -0.05, -3.13, -0.01], ["Sc", -0.05, 3.13, -0.01], ["Al", 0.0, -1.56, 2.76], ["Al", 0.0, 1.56, 2.76], ["Al", -0.01, 1.61, -2.76]], "-1": [["N", -0.71, -1.54, 1.05], ["N", -0.71, 1.54, 1.05], ["N", -0.64, 0.0, -1.96], ["N", 2.1, 0.0, 0.01], ["Al", 2.44, 0.0, -1.85], ["N", -3.08, 0.0, -0.01], ["Al", 2.49, -1.59, 0.95], ["Al", 2.49, 1.59, 0.95], ["Al", -2.53, 0.0, -1.83], ["Sc", -0.09, -3.12, 0.0], ["Sc", -0.09, 3.12, 0.0], ["Al", -2.57, 1.56, 0.94], ["Al", -2.57, -1.55, 0.94], ["Al", -0.06, -1.57, 2.76], ["Al", -0.06, 1.56, 2.76], ["Al", -0.06, 1.6, -2.75]], "-2": [["N", -0.67, 0.11, -1.88], ["N", -0.75, -1.46, 1.28], ["N", -0.72, 1.62, 1.23], ["N", 2.24, 0.1, 0.18], ["Sc", -0.07, -2.92, 0.15], ["Al", 2.44, 0.09, -1.68], ["Al", -0.05, -1.5, -2.57], ["Al", -2.54, 0.1, -1.67], ["N", -3.1, 0.09, 0.15], ["Al", -0.05, 1.7, -2.6], ["Al", 2.51, -1.49, 1.11], ["Al", -2.57, -1.45, 1.12], ["Sc", -0.08, 3.16, 0.17], ["Al", 2.51, 1.68, 1.12], ["Al", -2.55, 1.63, 1.11], ["Al", -0.05, -1.47, 2.94]]}}}, "notes": {"on all the methods": ["Charges from +4 to −4 were calculated, in a supercell of 64 atoms whose images lie 9.8 Å apart. There, at one mean-value k-point, away from Γ, VASP relaxed 227 defect structures with PBEsol, and then, with r²SCAN, the best at each charge that the defect held. A relaxation stops, often at its first step in the second functional, once it is predicted to gain under 4 meV more in the first or 8 meV in the second (16 after its first step), and that gain is counted. One that runs out of steps may have up to 50 meV left. The size correction (after Kumagai and Oba) uses a static permittivity of 8.4 to 10.1 by axis. Of the structures in PBEsol, 24 began from random distortions on the reported site, at charges of +3, +2, +1, 0, −1 and −2. Where PBEsol left other forms near the best there, the lowest few were relaxed in r²SCAN too. Last, eight in PBEsol began from the best structure of a nearby charge. That stage found no clearly lower state that is counted. Each of three sites of Al had its own search through the charges. The numbers here are for the site Al2, on which the defect costs least in r²SCAN, to within 0.1 eV, in mid-gap. Of the five sites that Al has, only three were calculated.", "The levels on the other sites are only for information, and are from r²SCAN's energies in the first supercell, counted from HSE06's valence-band top.", "An electron that might trap itself beside it wasn't sought.", "Only the nearest neighbours are listed, so longer bonds may be left out.", "An element's sites are numbered in the order in which the structure lists them.", "Every value leaves out spin–orbit coupling, which in r²SCAN hardly changes the host's gap.", "The host was relaxed with its symmetry kept. On a coarser k-mesh that both codes took, VASP's gap with the supercell's PAW files differs from our DFT code's in HSE06 by −0.011 eV (−0.2%), and in DD-RSH-CAM by −0.051 eV (−0.8%). The conduction-band bottom is set by our DFT code's gap, so depths below it from VASP's cells would change by as much against VASP's own.", "DD-RSH-CAM's share of exact exchange comes from the electronic permittivity in r²SCAN, and wasn't made self-consistent. Fitted to the screening in the random-phase approximation on r²SCAN's bands, its inverse range is 1.42 Å⁻¹.", "The search can still miss a lower structure. In 91 settled defects of a random sample, twelve further random starting structures at each charge that they held lowered the least energy at some Fermi level by over 0.1 eV in 11, in r²SCAN's first supercell. The median of those falls was 0.4 eV (17% of the gap), and the largest 1.9 eV. Counting unstable charges too, 27 of 424 states fell by over 0.1 eV. This record's values include no such further random structures.", "To scale any error here, 0.1 eV is 1.9% of this crystal's gap in HSE06. The tests and other runs of ours that the methods' notes cite mostly used earlier builds of the programs."], "on r²SCAN": ["Aligned by the mean electrostatic potential, HSE06's valence-band top lies 0.62 eV below r²SCAN's, and its conduction-band bottom 0.05 eV above r²SCAN's, whose gap is 4.67 eV with the supercell's settings. Unless it is said below, a deep level stays put while those edges move, so its depth changes by that edge's shift.", "With r²SCAN, VASP also relaxed the states that are stable or nearly so in a larger supercell, of 128 atoms whose images lie 11.9 Å apart, and corrected them likewise. That changed their energies by −0.05 eV at +3, −0.08 eV at +2, −0.01 eV at +1, −0.01 eV at 0, +0.01 eV at −1 and +0.13 eV at −2. The results include those changes, while the structures and the relaxation that follows a capture are the first cell's. Any other charge takes the change of the nearest one that was repeated. Counting from the valence-band top, the first cell alone gave (+2/+1) at 0.48 eV; (+1/0) at 1.20 eV; (0/−1) at 2.47 eV; (−1/−2) at 4.67 eV. A still larger cell might move (−1/−2) by up to as much again, either way.", "At a charge of 0, with four unpaired electrons and 78% of the atoms' spin on one Co, it has 4 N at 1.92 to 2.03 Å, where Al had 4 N at 1.87 to 1.95 Å. At a charge of −1, with three unpaired electrons and 90% of the atoms' spin on one Co, it has 4 N at 2.00 to 2.10 Å, where Al had 4 N at 1.87 to 1.95 Å. At a charge of +1, with five unpaired electrons and 68% of the atoms' spin on one Co, it has 4 N at 1.87 to 1.96 Å, where Al had 4 N at 1.87 to 1.95 Å. At a charge of +2, it has 4 N at 1.76 to 1.87 Å, where Al had 4 N at 1.87 to 1.95 Å. At a charge of −2, with two unpaired electrons and 95% of the atoms' spin on one Co, it has 4 N at 2.00 to 2.25 Å, where Al had 4 N at 1.87 to 1.95 Å.", "These energies put the crystal 84 meV per atom above its competing phases of other formulas, so it is taken as level with them, which narrows the chemical potentials' range or fixes them.", "At a charge of 0 the defect can capture an electron from the conduction-band bottom, which frees 2.85 eV. The atoms then move, by 0.8 amu^½ Å in mass-weighted distance, and give 0.56 eV to phonons, so the emission peaks at 2.30 eV. Of that relaxation, 0.23 eV is the correction for the cell's size, mostly for the ions' polarisation beyond it. The motion and its forces are only those within the cell. By the forces that set off that motion, the phonons' mean energy is 83 meV, and so the Huang–Rhys factor is 6.7. That makes the band 0.51 eV wide at half its height in the cold, and 0.53 eV at 300 K. The two states' parabolas cross 2.4 eV up, which is the classical barrier to capture without light. Any error in HSE06's gap passes into these energies. Stiff modes rule the phonons' mean energy, so the Huang–Rhys factor is a lower bound. This isn't the light of a transition within Co's own d or f shells, which wasn't calculated. In our tests of an earlier version of this method in GaN, emission peaks were 0.15 to 0.9 eV too low, or 4 to 26% of its gap.", "Where Co has a partly filled d or f shell, its levels are less sure, since r²SCAN misplaces such a shell. The spin isn't settled, since in the first supercell, with two unpaired electrons the charge of +2 lies only about 0.13 eV higher than with none.", "With the Fermi level at the valence-band top, the formation energy is 21.96 eV at a charge of −4. By these runs that charge is never stable, and in a larger cell the defect may not keep it.", "N₂ is taken as no richer than at 1000 K and 1 bar, and all else is at 0 K. With the Fermi level less than 0.69 eV below the conduction-band bottom its energy is below zero, so it would form until it had pushed the Fermi level back. No growth is in equilibrium with so unstable a crystal. ", "At a charge of +4 and +3, where it isn't stable, the last carriers may be the band's own, which only so small a cell holds near the defect. The size correction reaches 3.4 eV in the first supercell, so the energy at a charge of +4, +3 and −3 is less sure. The level (+2/+1) lies inside r²SCAN's own valence band, and would leave the gap if it moved with that edge to HSE06's. By this method, the last hole at a charge of +2 is bound hardly more deeply, if at all, than one that traps itself in the perfect crystal, which gains 0.40 eV with its self-interaction avoided. So it may belong or pass to the host, and that charge may not be stable. HSE06 often makes so wide a gap too narrow, by a few tenths of an eV or, in the widest, by over 2 eV, so levels may lie further from one edge or both than is given, and one just inside the true gap may be missed. The edges' error also passes into the formation energies of charged states, and of those with a shallow or localised carrier.", "The chemical potentials rest on energies at 0 K in r²SCAN, by our DFT code, of the elements, the host and any competing phases, each relaxed within its symmetry and searched for lower magnetic states in small cells. Those phases were picked from lists of known and predicted crystals by earlier calculations and learned potentials' estimates, so one may have been missed. Unmeasured cells that seem to be only the host with a little of the guest weren't counted."], "on HSE06": ["Our DFT code then relaxed the perfect cell and 16 of the defect's structures in HSE06, on the same lattice. The perfect cell's atoms moved by up to 0.01 Å, which gained 0.01 eV, and the defect's structures were given the same moves beforehand. The valence-band top and the gap of 5.35 eV are HSE06's by our DFT code for the crystal's own cell, whose atoms were relaxed likewise, but on a k-mesh and with its symmetry kept. That hardly changed the gap.", "At each structure's end our DFT code searched for a lower electronic state, with the net spin free. The atoms were held in that search, so it can miss a state that is lower only once they have moved. At a charge of −4 the state that counts is that search's, with opposed moments and no net spin, and lies 0.19 eV below the state with no net spin from which the search began, which is part of its gain on relaxing.", "At a charge of +2 the defect was also relaxed from the structure and spin that it has in DD-RSH-CAM, which gave no clearly lower state that it holds tightly. At a charge of +1 the defect was also relaxed from the structure and spin that it has in DD-RSH-CAM, which gave no clearly lower state that it holds tightly.", "With r²SCAN, VASP also relaxed the states that are stable or nearly so in a larger supercell, of 128 atoms whose images lie 11.9 Å apart, and corrected them likewise. That changed their energies by −0.05 eV at +3, −0.08 eV at +2, −0.01 eV at +1, −0.01 eV at 0, +0.01 eV at −1 and +0.13 eV at −2. HSE06 wasn't run in that cell, and its energies at those charges are given the same changes. A still larger cell might move a level by up to as much again, either way. Any other charge takes the change of the nearest one that was repeated.", "As the Fermi level rises through the gap, the defect's charge goes from +1 to 0, then −1, then −2. (+1/0) lies 0.60 eV above the valence-band top and 4.75 eV below the conduction-band bottom. (0/−1) lies 2.08 eV above the valence-band top and 3.27 eV below the conduction-band bottom. (−1/−2) lies 5.02 eV above the valence-band top and 0.32 eV below the conduction-band bottom.", "Counting from the valence-band top, the study from r²SCAN's energies, in the same gap, has (+2/+1) at 0.54 eV; (+1/0) at 1.20 eV; (0/−1) at 2.49 eV; (−1/−2) at 4.80 eV.", "At a charge of 0, with four unpaired electrons and 75% of the atoms' spin on one Co, it has 4 N at 1.91 to 2.03 Å, where Al had 4 N at 1.88 to 1.95 Å. At a charge of +1, with five unpaired electrons and 63% of the atoms' spin on one Co, it has 4 N at 1.86 to 1.95 Å, where Al had 4 N at 1.88 to 1.95 Å. At a charge of −1, with three unpaired electrons and 86% of the atoms' spin on one Co, it has 4 N at 2.01 to 2.12 Å, where Al had 4 N at 1.88 to 1.95 Å. At a charge of −2, with two unpaired electrons and 91% of the atoms' spin on one Co, it has 4 N at 2.01 to 2.26 Å, where Al had 4 N at 1.88 to 1.95 Å.", "The defect's own relaxation in HSE06 gained 0.11 eV at +4, 0.05 eV at +3, 0.04 eV at +2, 0.01 eV at +1, 0.00 eV at 0, 0.01 eV at −1, 0.02 eV at −2, 0.04 eV at −3 and 0.21 eV at −4.", "At a charge of 0 the defect can capture an electron from the conduction-band bottom, which frees 3.27 eV. The atoms then move, by 0.9 amu^½ Å in mass-weighted distance, and give 0.67 eV to phonons, so the emission peaks at 2.60 eV. Of that relaxation, 0.25 eV is the correction for the cell's size, mostly for the ions' polarisation beyond it. The motion and its forces are only those within the cell. By the forces that set off that motion, the phonons' mean energy is 85 meV, and so the Huang–Rhys factor is 7.9. That makes the band 0.56 eV wide at half its height in the cold, and 0.58 eV at 300 K. The two states' parabolas cross 2.5 eV up, which is the classical barrier to capture without light. Any error in HSE06's gap passes into these energies. Stiff modes rule the phonons' mean energy, so the Huang–Rhys factor is a lower bound. This isn't the light of a transition within Co's own d or f shells, which wasn't calculated. This hybrid's light, as it's calculated here, wasn't checked against measurement.", "Where Co has a partly filled d or f shell, its levels are less sure, since its starting structures and spins come from semilocal functionals, and a hybrid too can misplace such a shell.", "HSE06 often makes so wide a gap too narrow, by a few tenths of an eV or, in the widest, by over 2 eV, so levels may lie further from one edge or both than is given, and one just inside the true gap may be missed.", "The search can miss holes that are trapped on separate anions, and the hybrid was given a further start for them only where its notes say so, on one choice of atoms. So a state with several holes may lie lower than any here, by some tenths of an eV or more, which would move or add levels on the valence band's side."], "on DD-RSH-CAM": ["Our DFT code then relaxed the perfect cell and 15 of the defect's structures in DD-RSH-CAM, on the same lattice. The perfect cell's atoms moved by up to 0.01 Å, which gained 0.01 eV, and the defect's structures were given the same moves beforehand. The valence-band top and the gap of 6.00 eV are DD-RSH-CAM's by our DFT code for the crystal's own cell, whose atoms were relaxed likewise, but on a k-mesh and with its symmetry kept. That hardly changed the gap. DD-RSH-CAM's share of exact exchange falls from 100% at short range to 22% at long range, which is the inverse of the crystal's electronic permittivity, and is half way between at 0.3 Å.", "At each structure's end our DFT code searched for a lower electronic state, with the net spin free. The atoms were held in that search, so it can miss a state that is lower only once they have moved. At a charge of +3 the state that counts is that search's, with one unpaired electron, and lies 0.41 eV below the state with three unpaired electrons from which the search began, which is part of its gain on relaxing. At a charge of +2 the state that counts is that search's, with two unpaired electrons, and lies 2.17 eV below the state with no net spin from which the search began, which is part of its gain on relaxing. At a charge of +1 the state that counts is that search's, with three unpaired electrons, and lies 0.58 eV below the state with one unpaired electron from which the search began, which is part of its gain on relaxing. At a charge of −4 the state that counts is that search's, with two unpaired electrons, and lies 1.49 eV below the state with no net spin from which the search began, which is part of its gain on relaxing.", "At a charge of +2 the defect was also relaxed from the structure and spin that it has in HSE06, which gave no clearly lower state that it holds tightly.", "With r²SCAN, VASP also relaxed the states that are stable or nearly so in a larger supercell, of 128 atoms whose images lie 11.9 Å apart, and corrected them likewise. That changed their energies by −0.05 eV at +3, −0.08 eV at +2, −0.01 eV at +1, −0.01 eV at 0, +0.01 eV at −1 and +0.13 eV at −2. DD-RSH-CAM wasn't run in that cell, and its energies at those charges are given the same changes. A still larger cell might move a level by up to as much again, either way. Any other charge takes the change of the nearest one that was repeated.", "As the Fermi level rises through the gap, the defect's charge goes from +4 to +1, then 0, then −1. (+4/+1) lies 0.31 eV above the valence-band top and 5.70 eV below the conduction-band bottom. It takes more than one electron at once (negative U), and there the charge +3 lies 0.52 eV higher and +2 lies 0.10 eV higher. (+1/0) lies 0.83 eV above the valence-band top and 5.18 eV below the conduction-band bottom. (0/−1) lies 2.38 eV above the valence-band top and 3.62 eV below the conduction-band bottom.", "Counting from the valence-band top, the study from r²SCAN's energies, in HSE06's gap of 5.3 eV, has (+2/+1) at 0.54 eV; (+1/0) at 1.20 eV; (0/−1) at 2.49 eV; (−1/−2) at 4.80 eV. That puts (+2/+1) 4.81 eV, (+1/0) 4.14 eV, (0/−1) 2.85 eV and (−1/−2) 0.55 eV below HSE06's conduction-band bottom.", "At a charge of 0, with four unpaired electrons and 82% of the atoms' spin on one Co, it has 4 N at 1.92 to 2.04 Å, where Al had 4 N at 1.87 to 1.96 Å. At a charge of +1, with three unpaired electrons and 69% of the atoms' spin on one Co, it has 3 N at 1.89 Å, where Al had 4 N at 1.87 to 1.96 Å (of which 1 N is now 2.67 Å away), and lies 0.5 Å off the site. At a charge of −1, with three unpaired electrons and 92% of the atoms' spin on one Co, it has 4 N at 2.03 to 2.14 Å, where Al had 4 N at 1.87 to 1.96 Å. At a charge of +4, with two unpaired electrons and 59% of the atoms' spin on one Co, it has 4 N at 1.82 to 2.09 Å, where Al had 4 N at 1.87 to 1.96 Å (of which 1 N is now 2.81 Å away), and lies 0.8 Å off the site, and one N atom has moved 1.9 Å off its site, and two N have formed a bond of 1.27 Å.", "The defect's own relaxation in DD-RSH-CAM gained 0.44 eV at +4, 1.30 eV at +3, 2.27 eV at +2, 1.00 eV at +1, 0.01 eV at 0, 0.04 eV at −1, 0.19 eV at −2, 0.24 eV at −3 and 2.37 eV at −4.", "At a charge of 0 the defect can capture an electron from the conduction-band bottom, which frees 3.62 eV. The atoms then move, by 1.1 amu^½ Å in mass-weighted distance, and give 0.79 eV to phonons, so the emission peaks at 2.83 eV. Of that relaxation, 0.25 eV is the correction for the cell's size, mostly for the ions' polarisation beyond it. The motion and its forces are only those within the cell. By the forces that set off that motion, the phonons' mean energy is 85 meV, and so the Huang–Rhys factor is 9.4. That makes the band 0.61 eV wide at half its height in the cold, and 0.63 eV at 300 K. The two states' parabolas cross 2.5 eV up, which is the classical barrier to capture without light. Any error in DD-RSH-CAM's gap passes into these energies. Stiff modes rule the phonons' mean energy, so the Huang–Rhys factor is a lower bound. This isn't the light of a transition within Co's own d or f shells, which wasn't calculated. This hybrid's light, as it's calculated here, wasn't checked against measurement.", "Where Co has a partly filled d or f shell, its levels are less sure, since its starting structures and spins come from semilocal functionals, and a hybrid too can misplace such a shell.", "In the study in r²SCAN, the last hole at a charge of +4 is bound hardly more deeply, if at all, than one that traps itself in the perfect crystal, which gains 0.40 eV with its self-interaction avoided. So it may belong or pass to the host, and that charge may not be stable.", "The search can miss holes that are trapped on separate anions, and the hybrid was given a further start for them only where its notes say so, on one choice of atoms. So a state with several holes may lie lower than any here, by some tenths of an eV or more, which would move or add levels on the valence band's side."]}, "run_times": ["HSE06 single point, with a search for lower states, in our DFT code, 2 runs (64 atoms): 113 to 270 s each on 8 vCPUs (AMD EPYC, Intel Xeon).", "HSE06 relaxation, with a search for lower states, in our DFT code, 17 runs (64 atoms): 65 to 2,476 s each on 8 vCPUs (AMD EPYC, Intel Xeon).", "HSE06 band edges of the host in our DFT code (16 atoms): 15 s on 16 vCPUs (AMD EPYC).", "HSE06 relaxation of the host's own cell in our DFT code (16 atoms): 73 s on 8 vCPUs (Intel Xeon).", "HSE06 band edges of the host in our DFT code (16 atoms): 43 s on 8 vCPUs (AMD EPYC).", "DD-RSH-CAM single point, with a search for lower states, in our DFT code, 2 runs (64 atoms): 198 to 1,086 s each on 8 vCPUs (AMD EPYC, Intel Xeon).", "DD-RSH-CAM relaxation, with a search for lower states, in our DFT code, 17 runs (64 atoms): 95 to 12,398 s each on 8 vCPUs (AMD EPYC, Intel Xeon).", "DD-RSH-CAM band edges of the host in our DFT code (16 atoms): 23 s on 16 vCPUs (AMD EPYC).", "DD-RSH-CAM relaxation of the host's own cell in our DFT code (16 atoms): 127 s on 8 vCPUs (Intel Xeon).", "DD-RSH-CAM band edges of the host in our DFT code (16 atoms): 192 s on 8 vCPUs (Intel Xeon).", "HSE06 single point of a reference in our DFT code, 2 runs (1 to 2 atoms): 12 to 349 s each on 8 vCPUs (AMD EPYC).", "r²SCAN single point, with a search for lower states, in our DFT code, 6 runs (64 atoms): 20 to 229 s each on 8 vCPUs (AMD EPYC, Intel Xeon).", "r²SCAN single point of a reference in our DFT code, 2 runs (1 to 2 atoms): 3 to 28 s each on 8 vCPUs (AMD EPYC)."]}